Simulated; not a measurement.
{"formula": "MgNiIr2", "space_group": "C2/m", "property": "magnetocrystalline anisotropy and orbital moments", "method": {"name": "r²SCAN with spin–orbit coupling, in the projected form, by second variation, summed by tetrahedra", "program": "dft", "known_error": "On 20 ferromagnetic metals in our tests, given their measured structures and orders, it had the measured easy direction for 16 and the anisotropy constant within a factor of two for 10, but another order can reverse its sign. r²SCAN has no unique form for spins that can tilt. On 60 random magnets with small cells, in the DFT code but with smearing, older PAW data and coarser k-meshes, the spin–orbit part in its multicollinear form, which we trust less, differed from the projected form's by a median of 21%, and had the other sign for 6. In the projected form, second variation came within 10% of self-consistent runs for 56 of the 58 of those that had both."}, "notes": ["With so heavy an element, second variation can be a third off a self-consistent result.", "The anisotropy is for 0 K, and includes the dipolar energy. We haven't tested the orbital moments against measurements.", "The remaining notes are on the crystal's structure and ground state.", "r²SCAN can give a metal moments that are too large, or that the real one lacks, and can choose the wrong order."], "caution": "Some of these results are doubtful; see the notes after them.", "values": {"anisotropy_constant_MJ_per_m3": 0.4, "anisotropy_energy_meV_per_magnetic_atom": 0.14, "easy_axis": "[1 0 0.94]", "hard_axis": "[−0.19 0 1]", "direction_is_clear_of_the_k_point_error": false, "spin_magnetisation_T": 0.21, "orbital_moments_μB": {"spins along [1 0 0.94]": {"Ni": 0.047, "Ir": 0.011}, "spins along b": {"Ni": 0.015, "Ir": 0.052}}}, "structure": {"cell": {"a": 8.751, "b": 2.731, "c": 4.709, "beta": 100.98}, "sites": [["Mg", "2a", 0, 0, 0], ["Ni", "2d", 0, 0.5, 0.5], ["Ir", "4i", 0.2424, 0, 0.7354]], "relaxed_in": "r²SCAN", "starting_structure": "a calculated one from the Alexandria database"}, "ground_state": {"method": "r²SCAN", "program": "dft", "energy_above_hull_meV_per_atom": 108, "magnetic_order": "ferromagnetic", "kind_of_order_is_decided_in_this_method": false}, "notes_on_the_results": {"notes": ["Spin–orbit coupling is added to the collinear state by second variation. In r²SCAN the spin moments within atomic spheres are Ni 0.71, Ir 0.19 μB.", "The easiest direction comes out as [1 0 0.94]. Spins along b cost 0.136 meV per magnetic atom more, and along [−0.19 0 1], the hardest, 0.720. The barrier between the first two is K = 0.396 MJ/m³, to within about 0.283 from the k-points and how they are summed. K is too near its error, so which direction is easier isn't settled.", "In meV per magnetic atom, the energy along b less that along [1 0 0.94] is made of +0.332 from spin–orbit coupling in second variation with smearing, −0.195 from removing the smearing and −0.001 from the dipolar fields between the atoms (without a sample's shape). Half the change in each element's spin–orbit energy is Mg +0.001, Ni +0.124, Ir +0.438. That splits what two elements cause together equally between them, and would add up to the first part if second order were exact. Here the shares add up to +0.563, which is far from it, so they are at best a rough guide to which element causes the anisotropy.", "Orbital moments are means over a site's atoms, projected on orthogonalised (Löwdin) atomic orbitals, in second variation, and positive where parallel to the atom's spin.", "The anisotropy field 2|K|/M would be 4.7 T and the hardness 3.32, but no field, magnetic hardness or energy product is given as a value, since K's sign isn't settled.", "The dipolar part is summed over the spin density of the run without spin–orbit coupling. It leaves out each atom's field on itself, taking an atom to be all the points that lie nearest to it.", "In its projected form, r²SCAN sees the spin density only along the direction that is being tested, so a tilt of the spins away from that direction has no exchange field.", "By the DFT code's own check, second variation's spin–orbit part may be off even in sign, through terms of higher order in the coupling or too coarse a k-mesh.", "The finest k-mesh has 20,736 points. The directions' energies are summed on it by tetrahedra, which have no smearing but converge more slowly with the k-mesh. The density, the spin and orbital moments and the elements' shares have a Gaussian smearing of 0.1 eV. The PAW data and the cutoff, of 627 eV, are the defaults of the DFT code.", "The remaining notes are on the crystal's structure and ground state.", "The magnetic order is undecided, since the lowest states are too close to rank with confidence."]}, "run_times": {"this_property": ["r²SCAN single point (4 atoms, 768 k-points, spin-polarised): 21 s on 4 vCPUs (Intel Xeon).", "NumPy and SciPy, dipolar sum over the spin density: 1 s on 4 vCPUs (Intel Xeon).", "r²SCAN single point with force-theorem magnetic anisotropy, continued from the converged state, 2 runs (4 atoms, 768 k-points, spin-polarised): 3.1 min (6,144-point k-mesh for the non-self-consistent bands) and 8.2 min (20,736-point k-mesh for the non-self-consistent bands) on 4 vCPUs (Intel Xeon).", "Together these used 47 vCPU-minutes."]}}